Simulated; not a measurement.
{"formula": "KScIn2Br6", "space_group": "R-3", "property": "relaxed structure and formation energy", "method": {"name": "r²SCAN+rVV10", "program": "dft"}, "notes": ["The hull is built from a list of measured and predicted phases of these elements, in the same method. Most of those were relaxed by a learned potential and then loosely by DFT, which in a few left the potential's cell as it was.", "In our tests the cohesive energies of 22 transition metals missed by 0.4 eV per atom on average, and a compound carries its elements' errors in proportion.", "The formation energy is relative to bcc K, hcp Sc (ferromagnetic in r²SCAN+rVV10, unlike the real metal; the moments lower that metal by about 40 meV per Sc atom), fcc In and solid Br₂.", "Our list of phases has no other structure of this formula, so none was compared.", "The gap of a halide in r²SCAN+rVV10 is typically 25 to 35% too narrow, by our tests."], "structure": {"cell": {"a": 8.308, "c": 17.105}, "sites": [["K", "3a", 0, 0, 0], ["Sc", "3b", 0, 0, 0.5], ["In", "6c", 0, 0, 0.2689], ["Br", "18f", 0.0406, 0.2756, 0.5904]], "relaxed_in": "r²SCAN+rVV10", "before_relaxation": {"source": "a calculated one from the Alexandria database", "space_group": "R3", "cell": {"a": 7.997, "c": 20.26}, "sites": [["K", "3a", 0, 0, 0], ["Sc", "3a", 0, 0, 0.4929], ["In", "3a", 0, 0, 0.2896], ["In", "3a", 0, 0, 0.7955], ["Br", "9b", 0.0332, 0.4157, 0.2312], ["Br", "9b", 0.0809, 0.6938, 0.0776]]}}, "values": {"formation_energy_eV_per_atom": -1.454, "energy_above_hull_meV_per_atom": 30, "cohesive_energy_eV_per_atom": 3.39, "band_gap_eV": 2.82, "gap_is_direct": false, "least_direct_gap_eV": 2.92, "density_g_per_cm3": 3.86, "volume_Å3_per_atom": 34.09, "magnetic_order": "none", "dimensions_of_bonding": 3, "is_polar": false, "nearest_neighbours_Å": {"Sc–Br": 2.64, "K–Br": 3.2, "In–Br": 3.22}, "neighbours": {"K": "6 Br at 3.20 Å", "Sc": "6 Br at 2.64 Å [ScBr₆ octahedron]", "In": "6 Br (3 at 3.22 and 3 at 3.38 Å)", "Br": "1 Sc at 2.64 Å, 1 K at 3.20 Å and 2 In at 3.22 and 3.38 Å"}, "shortest_distances_of_other_pairs_Å": {"Sc–In": 3.95}, "lowest_mixture_of_other_formulas": [{"formula": "InBr", "space_group": "Cmcm", "share_of_atoms": 0.4, "formation_energy_eV_per_atom": -0.741, "structure_is_from": "the Materials Project"}, {"formula": "K3ScBr6", "space_group": "P2_1/c", "share_of_atoms": 0.333, "formation_energy_eV_per_atom": -2.0, "structure_is_by_analogy": true}, {"formula": "ScBr3", "space_group": "R-3", "share_of_atoms": 0.267, "formation_energy_eV_per_atom": -1.954, "structure_is_by_analogy": true}], "energy_above_that_mixture_meV_per_atom": 30}, "notes_on_the_results": {"notes": ["DFT reaches this structure both by itself and after a learned potential has taken the relaxation's first steps. No distortion of lower symmetry was looked for, except any that an order of spins or orbitals brings, so the crystal may be unstable against one.", "The crystal's relaxation began in space group R3 with 10 atoms in the primitive cell, and ended within 0.03 Å of the higher symmetry of space group R-3.", "Through its 6 Br, Sc shares faces with 2 In, and corners with 6 In. Through its 6 Br, In shares a face with 1 Sc, edges with 3 In, and corners with 3 Sc. That count leaves out K.", "No moments survive from a start with parallel spins.", "The band gap is indirect, from the zone-boundary point k = (0, 0, 1.5) to Γ. The least direct gap lies at Γ. Here k is in the reciprocal axes of the conventional cell."], "on_the_method": {"known_error": "On compounds with a large volume per atom in our tests, it missed measured formation enthalpies by 0.06 eV per atom and volumes by 1.7% on average. Its competing phases and elements may have used any of our builds. Put on one zero, their energies agreed within 0.13 meV per atom in nine of ten, but about one magnetic run in fifty ended in another state."}}, "run_times": {"relaxation_and_ground_state": ["The learned potential PET-MAD, first guess at the structure, which DFT may not use (10 atoms): 7 s on 4 vCPUs (AMD EPYC).", "r²SCAN+rVV10 single point, 2 runs (10 atoms, 3×3×3 k-mesh, spin-polarised): 11 s each on 4 vCPUs (Intel Xeon).", "r²SCAN+rVV10 relaxation, 4 runs (10 atoms): from 10 s (3×3×3 k-mesh, 2 steps) to 28 s (3×3×3 k-mesh, 10 steps) on 4 vCPUs (Intel Xeon), summing to 73 s.", "r²SCAN+rVV10 relaxation (10 atoms, 5×5×5 k-mesh, 2 steps): 18 s on 16 vCPUs (Intel Xeon).", "r²SCAN+rVV10 single point with band energies (10 atoms, 3×3×3 k-mesh, bands at 47 k-points): 7 s on 16 vCPUs (Intel Xeon).", "r²SCAN+rVV10 single point with band energies (10 atoms, 3×3×3 k-mesh, bands at 15 k-points): 14 s on 4 vCPUs (Intel Xeon).", "Together these used 14 vCPU-minutes."]}}